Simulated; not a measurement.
{"formula": "K2SeI6", "space_group": "I4/m", "property": "band gap", "method": {"name": "HSE06, without phonons or spin–orbit coupling, but for the values that name the coupling", "program": "dft", "known_error": "In our tests on 150 semiconductors to which it gave 1 to 4 eV, HSE06 missed the measured gap by 0.3 eV on average, and was up to about 1 eV too narrow in ionic ones."}, "notes": ["The change that spin–orbit coupling makes to the gap is from HSE06 made self-consistent with it.", "In our tests on 16 gaps under 4 eV, HSE06 with the coupling was 0.2 eV narrower than measured on average, and it can be 1 eV narrower in an ionic crystal.", "Coordinates of k are in the reciprocal axes of the conventional cell."], "structure": {"cell": {"a": 7.635, "c": 11.921}, "sites": [["K", "4d", 0, 0.5, 0.25], ["Se", "2a", 0, 0, 0], ["I", "4e", 0, 0, 0.2366], ["I", "8h", 0.1993, 0.3117, 0]], "relaxed_in": "r²SCAN+rVV10", "starting_structure": "a calculated one, made by putting other elements into a structure from the Materials Project or the Crystallography Open Database and relaxing it with the learned potential PET-OMat"}, "values": {"band_gap_eV": 1.77, "gap_type": "indirect", "valence_top_at": "zone-boundary point k = (0.5, 0.5, 0.5)", "conduction_bottom_at": "zone-boundary point k = (0.5, 0, 0.5)", "least_direct_gap_eV": 1.89, "least_direct_gap_at": "zone-boundary point k = (0.5, 0, 0.5)", "band_gap_with_spin_orbit_eV": 1.62, "least_direct_gap_with_spin_orbit_eV": 1.71}, "ground_state": {"method": "r²SCAN+rVV10", "program": "dft", "energy_above_hull_meV_per_atom": 25, "band_gap_eV": 1.39, "band_gap_with_spin_orbit_eV": 1.25, "magnetic_order": "none"}, "run_times": {"this_property": ["HSE06 single point with band energies, 2 runs (9 atoms): 15 s (4×4×4 k-mesh, bands at 2 k-points) and 20 s (16 k-points, bands at 3 k-points) on 16 vCPUs.", "HSE06+SOC single point with band energies (9 atoms, 16 k-points, bands at 3 k-points): 87 s on 32 vCPUs (Intel Xeon).", "Together these used 56 vCPU-minutes."]}}